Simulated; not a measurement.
{"series": "Capture at the levels of Mn_Al in zinc-blende AlAs", "what_changes": "the charge", "about": "These values are gathered from the members' own records, and the series may have further members that aren't given here. A pair of members is compared in the methods that have both. The methods disagree on it if two put it in opposite orders, each by more than any stated margin, and it's otherwise too close to tell if one is within that margin. Signs are counted likewise. A percentage is null where the mean size is within the margin. Agreement between methods doesn't show that they're right.", "quantities": [{"quantity": "the level above the valence band, in eV", "methods_and_checks": ["DFT, in supercells of 120 to 224 sites, with the screened hybrid HSE06, r²SCAN with 1/ε∞ of exact exchange (DD-r²SCAN), the middle-range hybrid HISS and plain r²SCAN. Each has its own band edges and its own curves, along the line between the two charges' minima. A small v is a vacancy. HSE06's levels passed their lab check, missing 55 measured ones, mostly in Si, Ge and GaN, by 0.13 eV on average (10% of the gap), while HISS's and r²SCAN's failed it. HSE06's differences within a host missed by 0.14 eV, nearly their own mean size, its only three in oxides were about 0.4 eV too shallow, and no gate oxide or silicon nitride was checked."], "members": [{"member": "(+1/0)", "note": "Its own record has further notes.", "HSE06": 0.02, "DD-r²SCAN": 0.12, "HISS": 0.03, "r²SCAN": 0.05}, {"member": "(0/-1)", "note": "Its own record has further notes.", "HSE06": 0.35, "DD-r²SCAN": 0.47, "HISS": 0.4, "r²SCAN": 0.36}], "agreement": {"margin": 0.03, "all methods": {"on_each_member's_sign": {"disagree": 0}, "on_each_pair's_order": {"disagree": 0}}, "DD-r²SCAN against HSE06": {"on_each_member's_sign": {"disagree": 0}, "on_each_pair's_order": {"disagree": 0}, "mean_difference": 0.11, "mean_absolute_difference_as_percent_of_the_mean_size": 59.5, "mean_absolute_difference_in_changes_between_members_as_percent_of_their_mean_size": 6.1}, "HISS against HSE06": {"on_each_member's_sign": {"disagree": 0}, "on_each_pair's_order": {"disagree": 0}, "mean_difference": 0.03, "mean_absolute_difference_as_percent_of_the_mean_size": 16.2, "mean_absolute_difference_in_changes_between_members_as_percent_of_their_mean_size": 12.1}, "r²SCAN against HSE06": {"on_each_member's_sign": {"disagree": 0}, "on_each_pair's_order": {"disagree": 0}, "mean_difference": 0.02, "mean_absolute_difference_as_percent_of_the_mean_size": 10.8, "mean_absolute_difference_in_changes_between_members_as_percent_of_their_mean_size": 6.1}}}, {"quantity": "the mean of the two charges' relaxation energies, in eV", "methods_and_checks": ["DFT, in supercells of 120 to 224 sites, with the screened hybrid HSE06, r²SCAN with 1/ε∞ of exact exchange (DD-r²SCAN), the middle-range hybrid HISS and plain r²SCAN. Each has its own band edges and its own curves, along the line between the two charges' minima. A small v is a vacancy. These missed their lab check: 20 in HSE06, mostly in GaN, were too large by 0.17 eV on average (53% of their mean), as an offset and not a factor, though changes within a host were good to 28%."], "members": [{"member": "(+1/0)", "note": "Its own record has further notes. HSE06's, DD-r²SCAN's and HISS's rest on an extended curve.", "DD-r²SCAN": 0.11, "HISS": 0.15, "r²SCAN": 0.07}, {"member": "(0/-1)", "note": "Its own record has further notes. r²SCAN's rests on an extended curve.", "DD-r²SCAN": 0.14, "HISS": 0.18}]}, {"quantity": "the classical barrier to capturing a hole, in eV, where the level is in the gap and the curves give one under 2.5", "methods_and_checks": ["DFT, in supercells of 120 to 224 sites, with the screened hybrid HSE06, r²SCAN with 1/ε∞ of exact exchange (DD-r²SCAN), the middle-range hybrid HISS and plain r²SCAN. Each has its own band edges and its own curves, along the line between the two charges' minima. A small v is a vacancy. These missed their lab check: half of 16 in HSE06 were 0.12 to 2.3 eV where the measured activation energy is under 0.09, so a high one doesn't show that the real capture is slow."], "members": [{"member": "(+1/0)", "note": "Its own record has further notes. DD-r²SCAN's rests on an extended curve.", "HSE06": 0.02, "DD-r²SCAN": 0.0, "HISS": 0.02, "r²SCAN": 0.0}, {"member": "(0/-1)", "note": "Its own record has further notes. HSE06's, DD-r²SCAN's and HISS's rest on an extended curve."}]}]}